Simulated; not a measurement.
{"formula": "SrTeO4", "space_group": "Pbcn", "property": "point defect", "of": {"defect": "Ce on Sr's site"}, "method": {"name": "r²SCAN supercell at one k-point, searched from several starting structures in PBEsol, corrected for its size, and set against HSE06's band edges", "program": "VASP 6.6.1, with our DFT code for the band edges and the permittivity, and pydefect 0.10.1 for the correction", "known_error": "Levels of a 4f shell weren't checked against measurement, but in r²SCAN Eu's lay 1.1 and 2.9 eV nearer the valence band, in two crystals, than an empirical model of spectra puts them; formation energies were 0.5 eV off for Schottky and Frenkel pairs, nearly all in halides, and a like calculation of neutral oxygen vacancies was 0.8 eV off."}, "notes": ["Charges from +2 to −4 were calculated, in a supercell of 96 atoms whose images lie 11.2 Å apart. There, at one mean-value k-point, away from Γ, VASP relaxed 28 defect structures with PBEsol, and then, with r²SCAN, the best at each charge that the defect held. A relaxation stops, often at its first step in the second functional, once it is predicted to gain under 4 meV more in the first or 8 meV in the second, and that gain is counted. One that runs out of steps may have up to 50 meV left. The size correction (after Kumagai and Oba) uses a static permittivity of 7.2 to 12.7 by axis.", "Only the nearest neighbours are listed, so longer bonds may be left out.", "The remaining notes are on the crystal's structure and ground state.", "The gap in r²SCAN is typically 20 to 30% too narrow, by our tests."], "caution": "Some of these results are doubtful; see the notes after them.", "values": {"stable_charges": null, "transition_levels": null, "formation_energy_with_fermi_level_at_valence_band_top_eV": null, "formation_energy_with_fermi_level_in_mid_gap_eV": null}, "structure": {"cell": {"a": 5.6, "b": 13.15, "c": 5.03}, "sites": [["Sr", "4c", 0, 0.1664, 0.25], ["Te", "4c", 0, 0.4302, 0.25], ["O", "8d", 0.1874, 0.4577, 0.5724], ["O", "8d", 0.2143, 0.3333, 0.1314]], "relaxed_in": "r²SCAN", "starting_structure": "a measured one from the Crystallography Open Database"}, "ground_state": {"method": "r²SCAN", "program": "our DFT code", "energy_above_hull_meV_per_atom": 0, "magnetic_order": "none"}, "notes_on_the_results": {"notes": ["The band edges are HSE06's, by our DFT code, 4.3 eV apart. Aligned by the mean electrostatic potential, HSE06's valence-band top lies 0.85 eV below r²SCAN's, and its conduction-band bottom 0.35 eV above r²SCAN's, whose gap is 3.12 eV with the supercell's settings. These values leave out spin–orbit coupling, which hardly changes the ground state's gap. Unless it is said below, a deep level stays put while those edges move, so its depth changes by that edge's shift.", "The defect's levels aren't settled, since at a charge of +1, 0, −2, −3 and −4 a run didn't finish or didn't settle.", "The study goes on without counting those runs of the defect, so none of the numbers below is settled. That leaves no calculated state at a charge of −3, though one there may be stable. It may lie far lower, so any formation energy below may be far too high, and any charge beyond those that were calculated is a guess. As the Fermi level rises through the gap, the defect's charge goes from +2 to +1, then −2, then −4. (+2/+1) lies 0.99 eV above the valence-band top and 3.33 eV below the conduction-band bottom: its electron traps itself on a single Ce (one with 6 O neighbours). That comes from the closed shell's own orbital, counted from the band edge, which avoids the self-interaction that spreads such a carrier. This level moves with that edge, so HSE06's shift is no part of its depth. (+1/−2) isn't settled: at a charge of 0, a state that holds its electron may be missing. The charge of −2 may not be stable at all, since the state at a charge of 0 may lie lower. (−2/−4) isn't settled: at a charge of −3, a state that holds its hole may be missing. Whatever that state's energy, the charges −2 and −4 cross 4.15 eV above the valence-band top and 0.17 eV below the conduction-band bottom. The charge of −2 may not be stable at all, since the state at a charge of −3 may lie lower.", "At a charge of +2, it has 6 O at 2.26 to 2.45 Å, where Sr had 6 O at 2.50 to 2.57 Å. At a charge of −2, it has 6 O at 2.12 to 2.59 Å, where Sr had 6 O at 2.50 to 2.57 Å. At a charge of −4, it has 6 O at 2.05 to 2.60 Å, where Sr had 6 O at 2.50 to 2.57 Å, and 2 O atoms have moved 0.8 to 0.9 Å off their sites. At a charge of +1 the defect has the trapped electron. 99% of its orbital is on one Ce. The Ce's 6 bonds to O, of 2.26 to 2.45 Å, lengthen by between 0.04 and 0.09 Å.", "Formation energy, not settled: −0.63 eV with the Fermi level in mid-gap (−3.77 eV at the valence-band top and 0.55 eV at the conduction-band bottom), under the conditions of growth that favour the defect most, with chemical potentials, counted from the elements at 0 K, of −8.94 eV for Ce and −6.24 eV for Sr, in equilibrium with solid CeO₂ from the Materials Project and solid SrTe₃O₈ from the Materials Project. Where the energy is below zero, the defect would form until it had moved the Fermi level.", "At a charge of +1 the defect can capture a hole from the valence-band top, which frees 0.99 eV. Its luminescence isn't settled, since its levels aren't, so these numbers are only for information. The atoms then move, by 1.4 amu^½ Å in mass-weighted distance, and give 0.67 eV to phonons, so the emission peaks at 0.32 eV. Of that relaxation, 0.37 eV is the correction for the cell's size, mostly for the ions' polarisation beyond it. The motion and its forces are only those within the cell. By the forces that set off that motion, the phonons' mean energy is 68 meV, and so the Huang–Rhys factor is 9.9. That makes the band 0.50 eV wide at half its height in the cold, and 0.54 eV at 300 K. The two states' parabolas cross 0.04 eV up, which is the classical barrier to capture without light. Any error in HSE06's gap passes into these energies.", "At a charge of +2, +1, 0, −2, −3 and −4 at least one starting structure didn't settle, or rearranged the whole cell, and is left out. Where Ce has a partly filled d or f shell, its levels are less sure, since r²SCAN misplaces such a shell. Spin–orbit coupling is left out, though it is strong in the f shell of Ce.", "These further numbers aren't settled. By r²SCAN's own states, at +2, 0, −1, −2 and −4, without the trapped one, (+2/0) lies 1.35 eV below the conduction-band bottom, and (0/−1) lies 0.94 eV below the conduction-band bottom. With a calculated band mass of 2.8 free-electron masses, a hydrogen-like model would bind the hole at a charge of −3 by roughly 7.4 eV, though it doesn't hold for so tight an orbit."]}, "run_times": {"this_property": ["Our DFT code, r²SCAN single point (24 atoms, 24 k-points): 13 s on 4 vCPUs (Intel Xeon 6975P-C).", "Our DFT code, HSE06 single point with band energies (24 atoms, 18 k-points, bands at 1 k-point): 83 s on 16 vCPUs (AMD EPYC).", "Our DFT code, r²SCAN single point with band energies (24 atoms, 64 k-points, bands at 4 k-points): 21 s on 4 vCPUs (AMD EPYC).", "Our DFT code, r²SCAN DFPT Γ-point phonons, permittivity and Born charges with their ground state (24 atoms, 24 k-points, further k-points of its own for the field's response): 5.6 min on 4 vCPUs (Intel Xeon Platinum 8259CL).", "pydefect, finite-size charge corrections, 26 runs: 2 to 3 s each on 4 vCPUs (AMD EPYC), summing to 72 s.", "Its runs, timed or not, include those on the perfect crystal, and any on an element, but not those behind its hull of competing phases."]}}